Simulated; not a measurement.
{"formula": "Cs2Ni2Mo3O12", "space_group": "P2_13", "property": "refractive index and optical absorption", "method": {"name": "r²SCAN+U by independent particles, moved to HSE06's gap, without excitons, local fields, phonons or spin–orbit coupling", "program": "dft", "known_error": "We have no test on magnets, and in our tests on 54 other crystals with direct gaps over 1.2 eV, it missed the refractive index measured below the gap by 3% on average."}, "notes": ["In a magnet one shift for all transitions is crude, and those within an ion's own shell, which colour many such crystals, are missing.", "The onsets share the error of HSE06's gap. In our tests on 44 magnetic insulators of 3d metals, HSE06 missed the measured gap, mostly an edge of absorption, by 0.7 eV on average, and was usually too wide.", "The remaining notes are on the crystal's structure and ground state.", "In our tests on oxides of divalent Mn or Ni, the gap in r²SCAN with a U was mostly too narrow, by up to 1.8 eV.", "r²SCAN+U can choose the wrong magnetic order, or give one to a crystal that really has none."], "caution": "Some of these results are doubtful; see the notes after them.", "structure": {"cell": {"a": 10.776}, "sites": [["Cs", "4a", 0.0702, 0.0702, 0.0702], ["Cs", "4a", 0.2918, 0.2918, 0.2918], ["Ni", "4a", 0.5876, 0.5876, 0.5876], ["Ni", "4a", 0.8627, 0.8627, 0.8627], ["Mo", "12b", 0.0529, 0.7226, 0.1268], ["O", "12b", 0.0056, 0.5674, 0.1457], ["O", "12b", 0.0122, 0.9628, 0.7977], ["O", "12b", 0.0259, 0.8023, 0.2681], ["O", "12b", 0.08, 0.2102, 0.7351]], "relaxed_in": "r²SCAN+U (U = 2.4 eV on Ni and 2.7 eV on Mo)", "starting_structure": "a calculated one from the Materials Project"}, "values": {"refractive_index_at_long_wavelengths": 1.94, "electronic_permittivity": 3.76, "refractive_index_at_589_nm": 1.98, "abbe_number": 29, "onset_of_direct_absorption_at_1_per_μm_eV": 5.14, "onset_above_band_gap_eV": 0.05, "onset_of_direct_absorption_at_10_per_μm_eV": 5.34, "direct_absorption_at_589_nm_per_μm": 0, "efficiency_of_an_ideal_solar_cell_0.5_μm_thick_by_direct_absorption_percent": 0.0}, "ground_state": {"method": "r²SCAN+U", "program": "dft", "energy_above_hull_meV_per_atom": 0, "magnetic_order": "antiferromagnetic", "kind_of_order_is_decided_in_this_method": false}, "notes_on_the_results": {"notes": ["Every transition is moved up by 1.01 eV, which makes the least direct gap 5.11 eV, as in HSE06. That is also its band gap, to within 0.02 eV.", "The transition across r²SCAN+U's least direct gap, at X, is weak: its Kane energy 2|p|²/m is 0.03 eV, as a mean over polarisations. Several states lie at each end, and the Kane energy is summed over those at one end. The first transition at that point whose mean Kane energy is 1 eV or more lies 0.48 eV higher.", "The polarisations' onsets lie close together: their spread, from where one reaches 1 per μm to where all do, is 0.02 eV.", "Up to 12 eV, the mean ε₂, smoothed by 0.1 eV, has peaks of 5.5 at 6.1 eV and 4.5 at 8.1 eV.", "The order of its spins splits polarisations that the given structure makes alike, so the spread of the onsets is unsure, and the birefringence may owe something to that order.", "The remaining notes are on the crystal's structure and ground state.", "The magnetic order is undecided, since the lowest states are too close to rank with confidence."]}, "run_times": {"this_property": ["HSE06 single point with band energies (76 atoms, 4 k-points, bands at 2 k-points, spin-polarised): 8.0 min on 32 vCPUs (Intel Xeon).", "r²SCAN+U single point with independent-particle optics (76 atoms, 32 k-points, 688 bands, k·p interpolation between the k-points, spin-polarised): 20 min on 16 vCPUs (Intel Xeon).", "r²SCAN+U single point with independent-particle optics (76 atoms, 32 k-points, 1 k-point for the optics, 239 empty bands, spin-polarised): 30 min on 16 vCPUs (Intel Xeon).", "Together these used 18 vCPU-hours."]}}